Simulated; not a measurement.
{"formula": "Sc3Ru2Ga", "space_group": "P4/mmm", "property": "orbital make-up of the electronic states", "method": {"name": "r²SCAN, with Löwdin's projections of the states", "program": "our DFT code", "known_error": "In our tests on 61 crystals, our DFT code and VASP agreed within 0.05 eV on a centre and 1 point on a share nine times in ten, but another choice of orbitals often changes a share by 10 to 60% of itself, and typically moves a centre by 0.1 eV, or by 0.3 for an early metal's d and 0.7 for a metal's p."}, "notes": ["Our DFT code projects the states on free atoms' orbitals, made orthogonal by Löwdin's method, and our own script averages over energy, so counts and shares are approximate.", "A shell's centre is the mean energy of the middle 80% of its filled states, over all its element's atoms, and its marks are the means around their 10% and 90% points. Its count includes its share of the bonds, so a formally empty shell has one too.", "Energies are from the Fermi level, and states are counted down to −12 eV, or −17 for Sc 3d, Ga 4s and Ga 4p. A shell may have gaps between its marks, so its centre is a mean and needn't be a level. Weight in a distant band can pull a mark far out, and the centre too.", "Densities of states are of both spins, and are converged to about 5%, except beside narrow peaks and in dips. Those at the Fermi level are averaged over about 0.1 eV, so beside a steep edge they take in its tail.", "The rest of the states lies in shells that aren't named, such as most elements' outer s, or in no orbital, as between the atoms. Most metals' empty p shells aren't projected on, so their neighbours' counts and shares take in part of that weight.", "The d shell of Sc is wide enough to take in part of the neighbours' states, so its weight in the filled states and at the Fermi level can be too high."], "structure": {"cell": {"a": 3.264, "c": 9.646}, "sites": [["Sc", "1a", 0, 0, 0], ["Sc", "2g", 0, 0, 0.3176], ["Ru", "2h", 0.5, 0.5, 0.1671], ["Ga", "1d", 0.5, 0.5, 0.5]], "relaxed_in": "r²SCAN", "starting_structure": "a calculated one from the Alexandria database"}, "values": {"filled_shells": {"Sc 3d": {"electrons_per_atom": 1.8, "centre_eV": -1.89, "lower_mark_eV": -3.8, "upper_mark_eV": -0.4}, "Ru 4d": {"electrons_per_atom": 7.5, "centre_eV": -1.91, "lower_mark_eV": -3.1, "upper_mark_eV": -0.9}, "Ga 4s": {"electrons_per_atom": 1.2, "centre_eV": -6.39, "lower_mark_eV": -8.2, "upper_mark_eV": -3.1}, "Ga 4p": {"electrons_per_atom": 2.4, "centre_eV": -2.23, "lower_mark_eV": -5.4, "upper_mark_eV": -0.5}}, "states_at_the_fermi_level_per_eV_per_atom": 0.48, "mean_states_per_eV_per_atom_in_ranges_from_the_fermi_level": {"−1.5 to 0 eV": 0.99, "−0.3 to 0 eV": 0.47, "0 to 0.3 eV": 0.42, "0 to 1.5 eV": 0.36}, "shares_at_the_fermi_level_percent": {"Sc 3d": 48, "Ru 4d": 20, "Ga 4p": 12, "Ga 4s": 1, "the rest": 19}, "states_at_the_fermi_level_per_eV_per_atom_of_its_element": {"Sc 3d": 0.47, "Ru 4d": 0.29, "Ga 4s": 0.022, "Ga 4p": 0.34}}, "ground_state": {"method": "r²SCAN", "program": "our DFT code", "energy_above_hull_meV_per_atom": 0, "magnetic_order": "none"}, "notes_on_the_results": {"notes": ["Within 1.5 eV of the Fermi level the density of states, per eV and atom and averaged over about 0.1 eV, is highest (1.67) at the lower end of that range. Within 1.5 eV of the Fermi level it is lowest (0.23) at +0.70 eV."]}, "run_times": {"this_property": ["Our DFT code, r²SCAN single point with density of states (6 atoms, 484 k-points, 2,800-point k-mesh for the density of states): 29 s on 4 vCPUs (AMD EPYC)."]}}